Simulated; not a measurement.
{"subject": "A step of wet etching: the In–N bond of InCl₂(H₂O)–NHIn(OH)₂(H₂O), attacked in water by OH⁻, with 3 further water molecules", "context": "The cluster is a free molecule that stands for one site of InN, with no lattice to hold it. A metal starts with at most four neighbours here, fewer than it has in many solids, and so may react far more easily than its film. Its levels include its uptake of water, which is taken to be fast, so they aren't like for like with a nonmetal's. It can take up only the case's own few waters, which it shares with any second metal, so it may still have too few. The etchant is met in TMAH, KOH and ammonia baths. Clusters and etchants are crossed systematically, so this needn't be a workable etch, and one step's rate isn't a film's etch rate.", "cluster_smiles": "[OH][In]([OH])(<-[OH2])[NH:2][In:1](<-[OH2])([Cl])[Cl]", "etchant_smiles": "[OH-:3]", "numbered_atoms": "1 is the centre, 2 leaves it, and 3 or an atom like it attacks. Protons on N, O, S and halogens are free to move, so the names are of the starting forms.", "total_charge": -1, "method": {"search": "A learned potential (OrbMol-v2), with a correction for the solvent that we fitted to DFT, searched at random for the complexes, intermediates and saddles, with protons passing directly or by way of the other molecules. It kept only paths on which the named etchant breaks the named bond, though a water may bind the centre too, and which leave the cluster's other bonds whole. So an attack by another of the molecules, on another bond or on a capping group may be faster. It also left out structures with a further bridge to a metal, which can be much lower. Most of that search ran on a quicker network that we taught to copy the potential, which then refined the lowest. A second search tried more of the waters on each metal, and other ways of sharing them and their protons, at the minima and saddles of the likelier paths, and a third did so again at those that then seemed to decide the barrier. DFT converged those that seemed clearly lower, and ωB97M-V chose among them. B3LYP-D4 binds each of a metal's ligands about 10 kJ/mol more weakly than ωB97M-V. That, and its liking for H₃O⁺, were then allowed for in choosing those forms, the paths and the side wells. All structures are closed shells, so no path by way of radicals, or of the solid's own electrons and holes, was searched.", "structures_and_vibrations": "B3LYP-D4 in PySCF, in a C-PCM continuum of water with SMD's radii (but at least 2 Å for metals), then converged the lowest candidates, followed each saddle downhill to both its ends by relaxations in short steps, and gave the vibrations, by differences of its forces. Its basis is def2-SVP on H to F, and def2-TZVP on heavier atoms without the main groups' f functions, with diffuse functions on N, chalcogens and halogens. Every structure, vibration and energy here is from DFT or beyond. ", "energies": "Final energies are single points by PySCF, in the def2-TZVPD basis with density fitting, in SMD's continuum of water at 25 °C, with SMD18's radii for Br and I and at least 2 Å for each metal. Elements past Kr have def2's scalar-relativistic core potentials, and there is no other relativity, no spin–orbit coupling and no counterpoise correction. The second continuum is C-PCM, with 1.2 times the van der Waals radii (1.32 Å for H, and at least 2.4 Å for metals) and no surface tensions. The values in a vacuum are on the same structures. There most ions with two or more negative charges don't bind their last electrons, which only the basis holds in. CCSD(T) is a composite estimate of its basis limit in a vacuum, with ωB97M-V's solvation energy added: Hartree–Fock in quadruple zeta, MP2's correlation extrapolated from triple and quadruple zeta (both by PySCF), and Psi4's DLPNO-CCSD(T) less its local MP2 in triple zeta, with its normal cut-offs, but for a tight one on pairs and looser ones on triples. The bases are jun-cc-pV(n+d)Z for H, B to F and Al to Cl, cc-pwCVnZ for the d block, and aug-cc-pwCVnZ less its highest diffuse shell for the heavier p block, with core potentials from Cu on. The d block's outer cores and the heavier p block's d shells are correlated, and other cores are frozen. On 14 small reactions of ours, the local approximation was 0.014 eV (0.6% of their mean size) from canonical CCSD(T) on average, and at most 0.04 eV (3%), and bound every complex a little too weakly.", "charges_and_bond_orders": "Charges, Wiberg's bond orders (both in intrinsic atomic orbitals) and frontier levels are ωB97M-V's in SMD. Atoms are numbered by their lines in that point's own structure, and angles are in degrees.", "free_energies": "A free energy adds to each method's energy the zero-point and thermal terms of a rigid rotor and harmonic oscillator, with Grimme's free-rotor entropy for soft modes, at 1 mol/L. Each state is the lowest arrangement that was found for it, with no symmetry number or entropy of conformers, so values are for one bond. Changes of conformer and of hydrogen bonds, the moves of protons away from an intermediate's centre or within the reactants' and products' complexes, and a metal's uptake of water are all taken to be fast.", "barriers_and_rates": "The barrier is the largest rise in free energy along the path, from the separate reactants, their complex, or any intermediate that is reached before that rise's top. B3LYP-D4, with estimated thermal terms, judges which minima off the path are so reached. But where such a minimum seemed deep enough to raise the barrier, and its way in lay within about 30 kJ/mol of that top, ωB97M-V at 25 °C settles it for all methods. Every method's barrier is along the path that is lowest by ωB97M-V, which needn't be its own lowest. Rates are Eyring's, with no tunnelling or recrossing. The continuum is that of pure water at 25 °C at every temperature, which is a rough stand-in for a hot or concentrated bath, and its own entropy is counted in the energy. Bringing molecules together costs a gas's entropy here, so a barrier from the separate reactants probably grows too fast with temperature, by roughly 15 kJ/mol in 100 K, and these rates give no reliable activation energy."}, "known_errors": "These calculations missed their check against measurements, in every method. On 31 measured rates of molecules in water, ωB97M-V's barriers are 13 kJ/mol (17%) off on average, which is over a hundredfold in rate. It orders 49 of 53 clearly different pairs of molecules' rates rightly, but its differences are about as far off as the measured ones are large. Against 19 etch rates of Si, Ge and their compounds, each taken as one site's barrier, it's 27 kJ/mol (30%) off, and orders only 16 of 21 clear pairs rightly, so it doesn't predict selectivities. Its 22 activation energies are 30 kJ/mol (51%) too low on average. No molecule tested an oxidation, fluoride's attack on Si, or any bond of Si or Ge but Si–O, and nothing tested HfO₂, ZrO₂, a low-k film or any III–V compound but AlN. For metals, ωB97M-V's barriers are 15 kJ/mol (29%) too low on average for eight exchanges on dissolved Al and Ga. Against nine etch rates of metals' oxides they are 44 (54%) too low, and order only 8 of 14 clear pairs rightly. Water's own path also runs in such a bath, so a barrier above water's doesn't mean that this etchant slows the step. In our own tests, three new searches in place of the one, with an earlier and less thorough way of following them up, moved 102 barriers by 4 kJ/mol (6%) on average, 13 of them by over 10, and by at most 26. Converging and vibrating the structures again in a triple-zeta basis on every atom moved 21 smaller cases' barriers by 1.2 kJ/mol (1.4%) on average, and by at most 4. The forces leave out the grid's response. Adding it, on a finer grid, moved 34 structures' free energies by 0.3 kJ/mol on average (0.4% of a typical barrier), and by at most 3.", "separate_reactants": {"about": "The zero of every level is the cluster alone at 1 mol/L, and the etchant together with its waters at 1 mol/L, each in the continuum. The cluster's form has NH₂(In)(In) and OH(In) in place of the named form's NH(In)(In) and OH₂(In), since none was found that is clearly lower by ωB97M-V. Its metal has taken up no more water there, so the other levels include any that it then binds.", "cluster": {"centre": "In6", "centre's_charge": 1.35, "centre's_neighbours": [{"atoms": "In6–N5", "group": "NH₂(In), which leaves", "length_ang": 2.165, "bond_order": 0.48, "charge": -1.01, "hydrogen_bonds_accepted": 0}, {"atoms": "In6–O7", "group": "OH", "length_ang": 2.08, "bond_order": 0.5, "charge": -0.91, "hydrogen_bonds_accepted": 1, "angle_from_the_leaving_atom": 103}, {"atoms": "In6–Cl8", "group": "Cl", "length_ang": 2.408, "bond_order": 0.73, "charge": -0.51, "hydrogen_bonds_accepted": 0, "angle_from_the_leaving_atom": 113}, {"atoms": "In6–Cl9", "group": "Cl", "length_ang": 2.409, "bond_order": 0.72, "charge": -0.51, "hydrogen_bonds_accepted": 0, "angle_from_the_leaving_atom": 109}], "highest_filled_eV": -10.698, "lowest_empty_eV": -0.159}, "etchant_with_its_waters": {"molecules": "OH⁻ + 3 H₂O", "highest_filled_eV": -9.85}}, "mechanism": "hydrolysis, in which the metal's uptake of water isn't counted as a step of its own", "lowest_path_found": [{"point": "the reactants' complex", "molecules": "In₂H₁₂NO₇Cl₂⁻ + H₂O", "free_energy_at_25_C_kJ_per_mol": {"ωB97M-V": -62.3, "PBE0-D3(BJ)": -42.0, "r²SCAN-D4": -69.0, "LC-ωPBE-D3(BJ)": -46.6, "ωB97M-V in C-PCM": -106.4}, "energy_without_thermal_terms_by_ωB97M-V_kJ_per_mol": -147.1, "centre": "In6", "centre's_charge": 1.3, "centre's_neighbours": [{"atoms": "In6–N5", "group": "NH₂(In), which leaves", "length_ang": 2.223, "bond_order": 0.41, "charge": -1.01, "hydrogen_bonds_accepted": 0}, {"atoms": "In6–O7", "group": "OH₂", "length_ang": 2.317, "bond_order": 0.26, "charge": -0.77, "hydrogen_bonds_accepted": 0, "angle_from_the_leaving_atom": 87}, {"atoms": "In6–Cl8", "group": "Cl", "length_ang": 2.543, "bond_order": 0.57, "charge": -0.61, "hydrogen_bonds_accepted": 0, "angle_from_the_leaving_atom": 92}, {"atoms": "In6–Cl9", "group": "Cl", "length_ang": 2.529, "bond_order": 0.58, "charge": -0.6, "hydrogen_bonds_accepted": 0, "angle_from_the_leaving_atom": 172}, {"atoms": "In6–O10", "group": "OH₂", "length_ang": 2.32, "bond_order": 0.25, "charge": -0.76, "hydrogen_bonds_accepted": 0, "angle_from_the_leaving_atom": 91}, {"atoms": "In6–O12", "group": "OH", "length_ang": 2.138, "bond_order": 0.44, "charge": -0.96, "hydrogen_bonds_accepted": 1, "angle_from_the_leaving_atom": 90}]}, {"point": "saddle 1", "what": "Between the two ends of its descents, In6–N5 breaks.", "unstable_mode_per_cm": "147i", "that_mode_mostly_changes": ["N5–In6"], "free_energy_at_25_C_kJ_per_mol": {"ωB97M-V": -4.3, "PBE0-D3(BJ)": 12.8, "r²SCAN-D4": -13.2, "LC-ωPBE-D3(BJ)": 13.3, "ωB97M-V in C-PCM": -47.3}, "energy_without_thermal_terms_by_ωB97M-V_kJ_per_mol": -89.8, "centre": "In6", "centre's_charge": 1.29, "centre's_neighbours": [{"atoms": "In6–N5", "group": "NH₂(In), which leaves", "length_ang": 3.067, "bond_order": 0.09, "charge": -1.03, "hydrogen_bonds_accepted": 1}, {"atoms": "In6–O7", "group": "OH", "length_ang": 2.106, "bond_order": 0.47, "charge": -0.92, "hydrogen_bonds_accepted": 1, "angle_from_the_leaving_atom": 80}, {"atoms": "In6–Cl8", "group": "Cl", "length_ang": 2.542, "bond_order": 0.57, "charge": -0.61, "hydrogen_bonds_accepted": 0, "angle_from_the_leaving_atom": 83}, {"atoms": "In6–Cl9", "group": "Cl", "length_ang": 2.476, "bond_order": 0.64, "charge": -0.58, "hydrogen_bonds_accepted": 0, "angle_from_the_leaving_atom": 171}, {"atoms": "In6–O10", "group": "OH₂", "length_ang": 2.315, "bond_order": 0.25, "charge": -0.77, "hydrogen_bonds_accepted": 0, "angle_from_the_leaving_atom": 95}, {"atoms": "In6–O11", "group": "OH", "length_ang": 2.089, "bond_order": 0.5, "charge": -0.95, "hydrogen_bonds_accepted": 1, "angle_from_the_leaving_atom": 64}], "other_imaginary_modes_counted_as_real_per_cm": ["86i"]}, {"point": "the products' complex", "molecules": "InH₁₀NO₅ + InH₄O₃Cl₂⁻", "free_energy_at_25_C_kJ_per_mol": {"ωB97M-V": -73.5, "PBE0-D3(BJ)": -50.4, "r²SCAN-D4": -83.7, "LC-ωPBE-D3(BJ)": -58.3, "ωB97M-V in C-PCM": -111.1}, "energy_without_thermal_terms_by_ωB97M-V_kJ_per_mol": -148.8, "centre": "In6", "centre's_charge": 1.33, "centre's_neighbours": [{"atoms": "In6–N5", "group": "NH₃(In), which leaves", "length_ang": 6.491, "bond_order": 0, "charge": -0.81, "hydrogen_bonds_accepted": 0}, {"atoms": "In6–O7", "group": "OH", "length_ang": 2.097, "bond_order": 0.48, "charge": -0.93, "hydrogen_bonds_accepted": 1}, {"atoms": "In6–Cl8", "group": "Cl", "length_ang": 2.444, "bond_order": 0.68, "charge": -0.55, "hydrogen_bonds_accepted": 0}, {"atoms": "In6–Cl9", "group": "Cl", "length_ang": 2.521, "bond_order": 0.59, "charge": -0.6, "hydrogen_bonds_accepted": 0}, {"atoms": "In6–O10", "group": "OH", "length_ang": 2.097, "bond_order": 0.48, "charge": -0.94, "hydrogen_bonds_accepted": 1}, {"atoms": "In6–O12", "group": "OH₂", "length_ang": 2.29, "bond_order": 0.27, "charge": -0.78, "hydrogen_bonds_accepted": 0}]}], "barrier": {"at_25_C_kJ_per_mol": {"ωB97M-V": 58.0, "PBE0-D3(BJ)": 54.8, "r²SCAN-D4": 55.8, "LC-ωPBE-D3(BJ)": 59.9, "ωB97M-V in C-PCM": 59.1}, "range_over_the_methods_kJ_per_mol": 5.1, "that_range_as_percent_of_ωB97M-V's_barrier": 9, "by_ωB97M-V_it_runs": "from the reactants' complex to saddle 1", "its_parts_by_ωB97M-V_kJ_per_mol": {"energy_in_a_vacuum": 73.9, "the_continuum": -16.6, "zero_point_energy": -0.8, "thermal_enthalpy": -1.7, "minus_T_times_entropy": 3.1}, "the_same_rise_by_the_structures'_B3LYP-D4_kJ_per_mol": 57.0}, "rates": [{"celsius": 25, "barrier_by_ωB97M-V_kJ_per_mol": 58.0, "log10_of_the_rate_per_second_with_1_mol_per_L_of_etchant": {"ωB97M-V": 2.6, "PBE0-D3(BJ)": 3.2, "r²SCAN-D4": 3.0, "LC-ωPBE-D3(BJ)": 2.3, "ωB97M-V in C-PCM": 2.4}}, {"celsius": 80, "barrier_by_ωB97M-V_kJ_per_mol": 58.8, "log10_of_the_rate_per_second_with_1_mol_per_L_of_etchant": {"ωB97M-V": 4.2, "PBE0-D3(BJ)": 4.7, "r²SCAN-D4": 4.5, "LC-ωPBE-D3(BJ)": 3.9, "ωB97M-V in C-PCM": 4.0}}], "net_reaction": {"about": "That bond's reaction with the neutral reagent, between separate molecules in the continuum with no explicit water, each at 1 mol/L but for water, which is pure. The form of [OH][In]([OH])(<-[OH2])[NH][In](<-[OH2])([Cl])[Cl] that is used has NH₂(In)(In) and OH(In) in place of the named form's NH(In)(In) and OH₂(In), since none was found that is clearly lower by ωB97M-V. The form of [NH2][In]([OH])([OH])<-[OH2] that is used has NH₃(In) and OH(In) in place of the named form's NH₂(In) and OH₂(In), since none was found that is clearly lower by ωB97M-V. Against eight measured equilibria, ωB97M-V's net reactions are 28 kJ/mol (109%) too favourable for the four in which HF replaces a borate's OH, and 6 (47%) off on average for the rest.", "smiles": "O + [OH][In]([OH])(<-[OH2])[NH][In](<-[OH2])([Cl])[Cl] >> [NH2][In]([OH])([OH])<-[OH2] + [OH][In](<-[OH2])([Cl])[Cl]", "free_energy_at_25_C_kJ_per_mol": {"ωB97M-V": 10.1, "PBE0-D3(BJ)": 16.9, "r²SCAN-D4": 11.1, "LC-ωPBE-D3(BJ)": 14.0, "CCSD(T)": 9.5, "ωB97M-V in C-PCM": 12.4}, "energy_without_thermal_terms_by_ωB97M-V_kJ_per_mol": 38.7}, "starts_in_the_search": 11903, "series": ["MCl₂(H₂O)–NHM(OH)₂(H₂O), in which what changes is the element M", "InCl₂(H₂O)–NHIn(OH)₂(H₂O) with each etchant"], "structures_ang": {"the separate cluster": ["O 1.449 1.134 -2.695", "In 0.020 0.400 -1.430", "O -0.053 1.906 0.174", "O -1.942 0.134 -1.942", "N 0.680 -1.313 -0.288", "In -0.035 -1.411 1.753", "O -0.065 0.584 2.338", "Cl 1.431 -2.674 3.185", "Cl -2.232 -2.399 1.760", "H 1.020 1.596 -3.432", "H 0.714 2.503 0.166", "H 0.394 -2.168 -0.777", "H -0.067 1.439 1.101", "H 1.706 -1.327 -0.278", "H -0.806 0.775 2.934", "H -2.212 0.821 -2.571"], "the reactants' complex": ["O 2.164 -3.073 1.119", "In 0.799 -1.665 0.450", "O -1.153 -1.709 1.274", "O 0.258 -2.603 -1.418", "N 1.194 0.170 -0.619", "In -0.550 1.275 -1.444", "O -1.213 -0.743 -2.371", "Cl 0.707 1.792 -3.594", "Cl -2.733 2.261 -2.254", "O -1.871 0.575 0.330", "O 0.549 2.184 2.135", "O -0.005 2.992 -0.294", "O 1.271 -0.366 2.387", "H 2.532 -2.779 1.967", "H -1.665 -0.351 0.716", "H -0.221 -3.433 -1.278", "H -0.642 -1.540 -2.039", "H 1.724 0.822 -0.036", "H -1.121 -0.725 -3.336", "H -2.802 0.563 0.062", "H 1.801 -0.043 -1.415", "H -1.666 -2.400 0.828", "H 0.332 2.516 1.202", "H 1.255 2.763 2.457", "H -0.730 3.635 -0.290", "H 0.983 0.591 2.297", "H 0.802 -0.709 3.164"], "saddle 1": ["O 1.321 0.435 2.510", "In -0.721 0.790 1.388", "O -2.474 1.253 -0.034", "O -1.600 1.820 2.960", "N -0.903 -1.243 0.915", "In -0.160 -1.255 -2.061", "O -1.936 -0.124 -2.130", "Cl -1.482 -3.425 -2.077", "Cl 0.750 -1.458 -4.354", "O 0.842 0.831 -2.006", "O 1.344 -1.880 -0.753", "O 2.954 -0.209 0.501", "O 0.400 2.093 0.169", "H 1.275 -0.299 3.143", "H -2.525 2.189 -0.282", "H -2.674 -0.737 -2.274", "H 0.510 1.395 -2.721", "H -0.653 -1.819 1.724", "H 1.248 2.303 0.588", "H -0.916 2.068 3.600", "H -1.870 -1.487 0.689", "H -2.289 0.734 -0.902", "H 3.745 -0.715 0.740", "H 2.388 -0.840 -0.047", "H 1.990 0.156 1.816", "H 0.761 -1.931 0.034", "H 0.677 1.356 -1.135"], "the products' complex": ["O 2.243 1.818 -1.278", "In 1.625 0.226 -0.022", "O 3.184 -1.177 -0.378", "O -0.050 1.725 0.532", "N 2.771 1.113 1.784", "In -2.991 -0.732 -0.569", "O -2.496 1.259 -0.134", "Cl -5.111 -1.585 0.295", "Cl -3.750 -0.132 -2.896", "O -1.596 -2.117 -1.300", "O 0.492 -1.037 1.283", "O -2.018 -1.150 1.462", "O 0.417 -0.565 -1.830", "H 3.074 1.564 -1.704", "H 3.001 -1.654 -1.200", "H 0.159 2.595 0.158", "H -1.011 1.527 0.242", "H 2.511 2.087 1.955", "H -2.745 1.820 -0.885", "H -1.311 -2.694 -0.574", "H 3.783 1.095 1.633", "H 0.822 -1.944 1.209", "H -0.976 -1.084 1.394", "H 2.587 0.597 2.649", "H -2.292 -0.518 2.144", "H 0.034 0.159 -2.350", "H -0.356 -1.196 -1.622"]}, "run_times": ["search by a learned potential (OrbMol-v2) plus a model of solvation (27 atoms): 589 s on 32 vCPUs (Intel Xeon).", "convergence of saddles, with the descents to their ends, by B3LYP-D4 in C-PCM water, in PySCF, 4 runs (27 atoms): 485 to 659 s each on 16 vCPUs (AMD EPYC).", "relaxation of the lowest candidates by B3LYP-D4 in C-PCM water, in PySCF, 4 runs (27 atoms): 346 to 655 s each on 16 vCPUs (AMD EPYC, Intel Xeon).", "search by a learned potential (OrbMol-v2) plus a model of solvation, 10 runs (11 to 27 atoms): 42 to 838 s each on 16 vCPUs (AMD EPYC, Intel Xeon).", "vibrations by B3LYP-D4 in C-PCM water, in PySCF, 3 runs (27 atoms): 857 to 927 s each on 32 vCPUs (AMD EPYC).", "def2-TZVPD single points in PySCF, in four functionals in SMD water, and in ωB97M-V also in C-PCM and a vacuum, 7 runs (27 atoms): 843 to 1,197 s each on 8 vCPUs (AMD EPYC, Intel Xeon).", "relaxation of the lowest candidates by B3LYP-D4 in C-PCM water, in PySCF (16 atoms): 405 s on 8 vCPUs (AMD EPYC).", "vibrations by B3LYP-D4 in C-PCM water, in PySCF (16 atoms): 334 s on 16 vCPUs (AMD EPYC).", "relaxation of the lowest candidates by B3LYP-D4 in C-PCM water, in PySCF, 4 runs (3 to 11 atoms): 17 to 146 s each on 4 vCPUs (AMD EPYC, Intel Xeon).", "vibrations by B3LYP-D4 in C-PCM water, in PySCF, 4 runs (3 to 11 atoms): 7 to 174 s each on 4 vCPUs (AMD EPYC).", "search by a learned potential (OrbMol-v2) plus a model of solvation, 2 runs (3 to 8 atoms): 10 to 154 s each on 4 vCPUs (AMD EPYC).", "def2-TZVPD single points in PySCF, in four functionals in SMD water, and in ωB97M-V also in C-PCM and a vacuum, 5 runs (3 to 16 atoms): 18 to 574 s each on 4 vCPUs (AMD EPYC, Intel Xeon)."]}